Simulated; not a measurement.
{"formula": "Bi4HgSeS6", "space_group": "C2/m", "property": "band gap", "method": {"name": "HSE06, without phonons or spin–orbit coupling, but for the values that name the coupling", "program": "dft", "known_error": "In our tests on 56 compounds of Tl, Pb or Bi, HSE06 without spin–orbit coupling missed the measured gap by 0.5 eV on average, and was usually too wide."}, "notes": ["HSE06's band edges were sought on its k-mesh, at points where the ground state's bands lie at or near their edges, and where its own levels pointed to a narrower gap. So a place that symmetry doesn't fix is usually taken from those bands, and is only rough.", "The change that spin–orbit coupling makes to the gap is from HSE06 made self-consistent with it.", "The gap with the coupling is the one to compare with measurement.", "In our tests on 16 gaps under 4 eV, HSE06 with the coupling was 0.2 eV narrower than measured on average, and it can be 1 eV narrower in an ionic crystal.", "Coordinates of k are in the reciprocal axes of the conventional cell.", "The remaining notes are on the crystal's structure and ground state.", "The ground state's two gaps alone don't show whether spin–orbit coupling has inverted the bands."], "values": {"band_gap_eV": 1.49, "gap_type": "indirect, but nearly direct", "valence_top_at": "near k = (1, 0, −0.17)", "conduction_bottom_at": "zone-boundary point k = (1, 0, 0)", "least_direct_gap_eV": 1.5, "least_direct_gap_at": "near k = (1, 0, −0.11)", "band_gap_with_spin_orbit_eV": 0.76, "gap_type_with_spin_orbit": "direct, or nearly so", "least_direct_gap_with_spin_orbit_eV": 0.76}, "structure": {"cell": {"a": 13.667, "b": 4.063, "c": 11.621, "beta": 106.15}, "sites": [["Bi", "4i", 0.1241, 0, 0.4231], ["Bi", "4i", 0.3155, 0, 0.1583], ["Hg", "2a", 0, 0, 0], ["Se", "2d", 0, 0.5, 0.5], ["S", "4i", 0.0349, 0, 0.8088], ["S", "4i", 0.2613, 0, 0.6419], ["S", "4i", 0.3285, 0, 0.9387]], "relaxed_in": "r²SCAN+rVV10", "starting_structure": "a calculated one, made by putting other elements into a structure from the Materials Project or the Crystallography Open Database and relaxing it with the learned potential PET-OMat"}, "ground_state": {"method": "r²SCAN+rVV10", "program": "dft", "energy_above_hull_meV_per_atom": 13, "band_gap_eV": 1.17, "band_gap_with_spin_orbit_eV": 0.54, "magnetic_order": "none"}, "notes_on_the_results": {"notes": ["At their nearest, the two edges' k-points lie 0.09 Å⁻¹ apart."]}, "run_times": {"this_property": ["HSE06 single point with band energies, 3 runs (12 atoms, bands at 7 k-points): from 17 s (16 k-points) to 52 s (60 k-points) on 16 vCPUs (Intel Xeon), summing to 1.7 min.", "HSE06+SOC single point with band energies (12 atoms, 36 k-points, bands at 2 k-points): 2.0 min on 32 vCPUs (Intel Xeon).", "Together these used 92 vCPU-minutes."]}}